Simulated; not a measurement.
{"formula": "YNi4Ge", "space_group": "Cmmm", "property": "plasma frequency and Fermi velocity", "method": {"name": "r²SCAN", "program": "The DFT code and BoltzTraP2 26.3.1", "known_error": "In our tests on 28 metals, its plasma frequencies missed the measured ones by 13% in the median and were mostly too high, most of all in the magnets Fe and FeSn, at 1.7 and 2.6 times the measured."}, "notes": ["BoltzTraP2 interpolated the bands from 1041 irreducible k-points. The sums over the Fermi surface are at 300 K, without spin–orbit coupling. The plasma frequency is Drude's, unscreened. All electrons are taken to have one mean free path λ, which isn't calculated. Correlations that make electrons heavier are left out."], "values": {"plasma_frequency_eV": 4.37, "rms_fermi_velocity_1e5_m_per_s": 3.95, "resistivity_times_mean_free_path_1e-16_ohm_m2": 11.2, "lowest_plasma_frequency_eV": 3.81, "highest_plasma_frequency_eV": 5.03, "resistivity_times_mean_free_path_along_best_axis_1e-16_ohm_m2": 9.49, "resistivity_times_mean_free_path_along_worst_axis_1e-16_ohm_m2": 14.8}, "structure": {"cell": {"a": 5.004, "b": 8.291, "c": 3.969}, "sites": [["Y", "2a", 0, 0, 0], ["Ni", "4f", 0.25, 0.25, 0.5], ["Ni", "4i", 0, 0.3345, 0], ["Ge", "2c", 0.5, 0, 0.5]], "relaxed_in": "r²SCAN", "starting_structure": "a calculated one from the Open Quantum Materials Database"}, "ground_state": {"method": "r²SCAN", "program": "dft", "energy_above_hull_meV_per_atom": 0, "magnetic_order": "none"}, "notes_on_the_results": {"notes": ["The plasma frequency is 5.03 eV along b, 4.17 along c and 3.81 along a, with a root mean square of 4.37. On their own k-mesh, these sums have 0.64 states per eV and atom at the Fermi level.", "The resistivity times λ is 9.49 × 10⁻¹⁶ Ω m² along b, 10.5 along c and 14.8 along a, with a harmonic mean of 11.2."]}, "run_times": {"this_property": ["r²SCAN single point with band energies, 3 runs (6 atoms, 576 k-points): from 19 s (bands at 161 k-points) to 33 s (bands at 320 k-points) on 4 vCPUs (AMD EPYC), summing to 81 s.", "r²SCAN single point with band energies, 2 runs (6 atoms, 576 k-points): 8 s (bands at 406 k-points) and 11 s (bands at 1,041 k-points) on 16 vCPUs (AMD EPYC).", "BoltzTraP2, band interpolation and Boltzmann transport, 3 runs (6 atoms, 5 bands): from 7 s (406 irreducible k-points) to 10 s (1,041 irreducible k-points) on 4 vCPUs (AMD EPYC), summing to 25 s.", "Together these used 12 vCPU-minutes."]}}